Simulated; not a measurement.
{"formula": "Cs2Ac2US6", "space_group": "C2/m", "property": "magnetic ground state among collinear orders", "method": {"name": "r²SCAN+rVV10", "program": "dft", "known_error": "On compounds of Ce, Yb and the actinides in our tests, it told rightly whether a magnet has a net moment or is an antiferromagnet in 29 of 41, and gave moments to 30 of 43 that have no magnetic order."}, "notes": ["The moments are spins alone, and a site's is that within a sphere whose radius is about 0.4 of its atom's shortest bond.", "The values with spin–orbit coupling rest on a further run, with no atom moved and the spins started along c. All the others leave it out. A small change in an actinide's spin doesn't show that the coupling matters little.", "A partly filled 5f shell has several states in r²SCAN, and a calculation can end in one that is up to 0.1 eV per atom above the lowest, with another gap and another ranking of the magnetic orders.", "The moments on uranium are the spins alone, without the orbital moment, which opposes the spin and is usually as large or larger. The real moments on uranium, and their order, may be quite different, or they may vanish.", "r²SCAN puts the filled 5f levels of uranium too high and the empty ones too low, so the real gap may be much wider than r²SCAN's.", "With spin–orbit coupling a gap in r²SCAN+rVV10 is usually too narrow, so it needn't be nearer the real one than the gap without."], "caution": "Some of these results are doubtful; see the notes after them.", "structure": {"cell": {"a": 7.504, "b": 12.841, "c": 8.514, "beta": 107.12}, "sites": [["Cs", "4g", 0, 0.1707, 0], ["Ac", "4h", 0, 0.3342, 0.5], ["U", "2c", 0, 0, 0.5], ["S", "4i", 0.2408, 0, 0.3156], ["S", "8j", 0.2161, 0.1558, 0.6844]], "relaxed_in": "r²SCAN+rVV10", "starting_structure": "a calculated one from the Alexandria database"}, "values": {"magnetic_order": "ferromagnetic", "kind_of_order_is_decided_in_this_method": false, "net_moment_μB_per_formula_unit": 2.0, "magnetisation_T": 0.059, "site_moments_μB": {"U": 1.9}, "with_spin_orbit": {"sizes_of_spin_moments_μB": {"U": 1.78}, "net_spin_moment_μB_per_formula_unit": 1.89}, "without_it_on_the_same_k_points": {"sizes_of_spin_moments_μB": {"U": 1.9}, "net_spin_moment_μB_per_formula_unit": 2.0}, "list_of_orders": [{"order": "parallel spins", "energy_meV_per_magnetic_atom": 0}, {"order": "spins opposed in none of the U–U pairs at 7.44 Å and all at 8.51 Å", "energy_meV_per_magnetic_atom": 0.0}, {"order": "spins opposed in all of the U–U pairs at 7.44 Å and none at 8.51 Å", "energy_meV_per_magnetic_atom": 0.2}, {"order": "spins opposed in all of the U–U pairs at 7.44 Å and all at 8.51 Å", "energy_meV_per_magnetic_atom": 0.2}]}, "ground_state": {"method": "r²SCAN+rVV10", "program": "dft", "energy_above_hull_meV_per_atom": 59}, "notes_on_the_results": {"notes": ["By their coarse meshes of k-points, the list's energies can be several meV off.", "The magnetic order is undecided, since the lowest states are too close to rank with confidence. One of them has opposed spins and no net moment, and the values are for another. The spins lie 7.4 Å or more apart and hardly couple, so they would be paramagnetic at all but the lowest temperatures.", "This is the lowest state found from seven collinear starts. The list's distances and energies, per U, are from rougher runs with fewer k-points, on the structure relaxed from parallel spins. With the full k-points, and relaxed only where that promised a gain, the best other state lies within 0.1 meV per U of it. The list leaves out further states, from +0.2 up."]}}